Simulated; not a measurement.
{"material": "amorphous Si₅₄C₄₆ at 2.253 g/cm³", "nominal_atomic_percent": {"C": 46.0, "Si": 54.0}, "how_its_cells_were_made": "Learned potentials (NEPs) cooled 6 melts of about 100 atoms (starting temperature 3300 to 3800 K) at 29 to 470 K/ps, at the stated density. Of several coolings of each, the amorphous one of lowest energy was annealed by the learned potential PET-MAD. The amorphous ones were 6 from the NEP fitted to PBEsol. VASP, in r²SCAN+rVV10 without spin, then relaxed each glass's atoms at 0 K. Springs hindered gas molecules from forming while it was hot. The density is an input. So fast a quench leaves far more dangling bonds than a real film has, and the composition may really crystallise or unmix.", "remarks": ["Some of these results are doubtful; see the notes after them."], "cell": "Number 3 of 4. One cell's values scatter about the glass's.", "atoms_in_the_cell": {"C": 46, "Si": 54}, "structure": {"method": "A learned potential's quench, last relaxed in r²SCAN+rVV10 by our DFT code.", "cubic_cell_side_angstrom": 11.51, "positions_angstrom": {"C": [[6.3, 3.06, 1.36], [1.23, 5.26, 9.15], [0.05, 8.65, 1.71], [0.7, 8.63, 4.58], [4.88, 6.67, 0.0], [2.94, 10.27, 4.17], [8.11, 4.0, 6.66], [5.66, 2.42, 7.8], [2.05, 10.51, 9.32], [0.77, 0.21, 3.14], [0.14, 3.0, 1.73], [10.72, 0.11, 0.53], [9.47, 7.04, 3.73], [5.62, 5.97, 6.15], [2.06, 7.77, 10.82], [5.52, 0.38, 5.26], [10.2, 3.97, 9.03], [2.5, 4.96, 6.77], [2.16, 10.43, 1.03], [3.2, 2.58, 2.13], [10.8, 8.62, 10.17], [3.9, 1.18, 2.53], [2.33, 5.03, 0.76], [4.04, 6.82, 8.58], [3.55, 5.09, 3.74], [8.71, 7.67, 0.35], [3.8, 4.0, 9.85], [0.78, 10.76, 6.45], [1.11, 3.2, 4.64], [1.29, 7.9, 7.72], [3.72, 1.25, 10.99], [0.39, 5.78, 3.08], [10.96, 5.92, 0.07], [7.89, 6.83, 1.01], [1.08, 2.61, 10.78], [9.15, 2.13, 11.23], [3.69, 2.49, 5.34], [2.86, 7.66, 2.38], [5.63, 4.45, 1.14], [9.16, 4.33, 2.05], [7.94, 4.61, 10.77], [3.56, 7.61, 5.54], [6.87, 4.99, 3.67], [3.53, 0.03, 7.11], [1.69, 2.22, 8.05], [10.85, 5.59, 6.26]], "Si": [[2.16, 3.09, 6.31], [3.2, 8.04, 7.37], [0.09, 2.03, 3.39], [8.14, 3.41, 0.72], [6.84, 3.07, 3.31], [2.23, 5.86, 2.52], [3.74, 5.73, 5.55], [1.74, 0.23, 7.76], [9.59, 5.42, 10.24], [2.65, 11.32, 2.63], [8.36, 5.92, 2.7], [1.03, 8.78, 9.52], [5.24, 5.33, 2.86], [5.47, 7.75, 5.38], [4.63, 7.31, 1.79], [11.21, 7.6, 3.3], [1.87, 8.57, 1.06], [0.62, 9.0, 6.41], [5.76, 6.08, 8.03], [9.08, 0.25, 11.43], [0.29, 10.61, 1.57], [8.67, 3.08, 9.68], [3.95, 7.67, 10.27], [7.51, 10.16, 10.37], [2.59, 8.44, 4.16], [9.02, 8.4, 9.87], [9.59, 4.78, 7.45], [9.42, 3.18, 3.6], [2.98, 11.07, 10.97], [5.27, 3.83, 8.76], [7.24, 5.22, 5.51], [11.34, 4.64, 4.58], [9.28, 6.52, 5.42], [4.64, 1.93, 1.0], [0.9, 6.04, 7.41], [3.71, 10.16, 8.33], [10.6, 7.85, 0.32], [6.61, 5.76, 0.14], [7.42, 2.77, 7.71], [1.07, 10.6, 4.63], [4.71, 1.43, 6.6], [1.8, 3.21, 0.96], [1.23, 5.99, 10.91], [4.06, 10.94, 5.42], [11.07, 1.93, 0.26], [2.91, 3.34, 3.88], [10.93, 4.79, 1.66], [8.27, 6.75, 8.36], [5.02, 9.85, 10.28], [4.06, 4.91, 0.07], [0.53, 3.47, 9.19], [3.01, 5.22, 8.6], [2.76, 2.35, 9.88], [4.98, 1.63, 4.09]]}}, "density": {"method": "It's an input.", "g_per_cm3": 2.25}, "pressure": {"method": "The static pressure at that density, in r²SCAN+rVV10 by our DFT code.", "known_error": "It was within 1.5 GPa of VASP's in 19 films. It depends on the quench, and isn't a prediction of a deposited film's stress.", "gpa": -7.9}, "thermal_conductivity": {"method": "Calculated by the harmonic theory of Allen and Feldman, in r²SCAN+rVV10 without spin, by our plane-wave PAW DFT code. That relaxed the cell's atoms again at its volume, to 0.003 eV/Å, and found its force constants by perturbation theory, at 500 eV and the k-point (¼, ¼, ¼). They were interpolated to 4×4×4 wavevectors. The long-ranged forces of the Born charges are left out in this cell, where the filled and empty levels at that k-point, which may be a defect's, lie within 0.5 eV, and the levels there are smeared by 0.05 eV. A mode's diffusivity sums its couplings to the others by the heat flux, and we gave that sum's delta function a Gaussian's standard deviation of 1.6 meV, which is four spacings of the lower half of the modes. The modes have Bose–Einstein statistics, and the structure is frozen at every temperature. Anharmonicity, the long free paths of sound waves, any electrons' heat and a film's interfaces are left out.", "known_error": "It failed its check, and can read far too low. For 17 films of silicon nitride, silicon and carbon at room temperature, it gave a median 0.7 of the measured value, and 0.4 to 1.0 for eight in ten. It told them apart no better than one constant does. Hydrogenated silicon came out at a third of the measured value, and a bulk diamond-like carbon at under a tenth. Three carbon films read 0.8 to 1.5 at room temperature, and 0.4 to 0.9 at 100 K.", "cautions": ["Some of these results are doubtful; see the notes after them."], "at_300_k_w_per_m_k": 0.887, "along_x_y_and_z_at_300_k_w_per_m_k": [0.833, 0.787, 1.04], "by_temperature_w_per_m_k": {"100 K": 0.39, "150 K": 0.595, "200 K": 0.734, "250 K": 0.826, "300 K": 0.887, "400 K": 0.961, "500 K": 1.0, "600 K": 1.02}, "notes_on_the_results": {"cautions": ["In this cell, halving or doubling the Gaussian changes the value at 100 K by 16%."]}}, "notes_on_the_results": {"remarks": ["At this density 2 of the 6 melts ended with a large hole, or with no network that runs through the cell in all three directions, and are left out.", "The cells that count have small voids, as 5% of their volume lies over 2.5 Å from any atom."]}, "run_times": ["r²SCAN+rVV10 relaxation, perturbation theory and Allen–Feldman sums in our DFT code (100 atoms): 606 s on 16 vCPUs (AMD EPYC)."]}